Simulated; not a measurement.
{"formula": "BaAgInGa2", "space_group": "Imm2", "property": "relaxed structure and formation energy", "method": {"name": "r²SCAN", "program": "dft", "known_error": "On alloys and other crystals with few anions or none in our tests, it missed measured formation enthalpies by 0.05 eV per atom and volumes by 1.5% on average. Its competing phases and elements may have used any of our builds. Put on one zero, their energies agreed within 0.13 meV per atom in nine of ten, but about one magnetic run in fifty ended in another state."}, "notes": ["A learned potential took the relaxation's first steps, and DFT finished it. No distortion of lower symmetry was looked for, except any that an order of spins or orbitals brings, so the crystal may be unstable against one.", "The hull is built from a list of measured and predicted phases of these elements, in the same method. Most of those were relaxed by a learned potential and then loosely by DFT, which in a few left the potential's cell as it was.", "In our tests the cohesive energies of 22 transition metals missed by 0.4 eV per atom on average, and a compound carries its elements' errors in proportion.", "The states at the Fermi level are averaged over about 0.1 eV.", "A label such as Ga1 counts that element's sites, in the structure's order.", "The formation energy is relative to bcc Ba, fcc Ag, tetragonal In and α-Ga.", "Our list of phases has no other structure of this formula, so none was compared."], "structure": {"cell": {"a": 4.593, "b": 4.578, "c": 11.711}, "sites": [["Ba", "2a", 0, 0, 0], ["Ag", "2a", 0, 0, 0.3831], ["In", "2b", 0, 0.5, 0.2474], ["Ga", "2a", 0, 0, 0.6113], ["Ga", "2b", 0, 0.5, 0.7481]], "relaxed_in": "r²SCAN", "before_relaxation": {"source": "a calculated one from the Alexandria database", "space_group": "Imm2", "cell": {"a": 4.674, "b": 4.682, "c": 11.647}, "sites": [["Ba", "2a", 0, 0, 0], ["Ag", "2a", 0, 0, 0.3806], ["In", "2b", 0, 0.5, 0.246], ["Ga", "2a", 0, 0, 0.6098], ["Ga", "2b", 0, 0.5, 0.7471]]}}, "values": {"formation_energy_eV_per_atom": -0.42, "energy_above_hull_meV_per_atom": 31, "cohesive_energy_eV_per_atom": 3.02, "band_gap_eV": 0.0, "states_at_fermi_level_per_eV_per_atom": 0.39, "unenhanced_sommerfeld_coefficient_mJ_per_K2_per_mol_of_atoms": 0.92, "density_g_per_cm3": 6.74, "volume_Å3_per_atom": 24.63, "magnetic_order": "none", "dimensions_of_bonding": 3, "is_polar": true, "nearest_neighbours_Å": {"Ag–Ga": 2.67, "Ag–In": 2.79, "Ba–Ga": 3.49}, "neighbours": {"Ba": "8 Ga (4 at 3.49, 2 at 3.70 and 2 at 3.73 Å), 4 Ag at 3.52 Å and 4 In (2 at 3.69 and 2 at 3.75 Å)", "Ag": "3 Ga (1 at 2.67 and 2 at 2.79 Å), 2 In at 2.79 Å and 4 Ba at 3.52 Å", "In": "2 Ag at 2.79 Å, 6 Ga (2 at 2.80 and 4 at 3.24 Å) and 4 Ba (2 at 3.69 and 2 at 3.75 Å) [distorted cuboctahedron]", "Ga1": "1 Ag at 2.67 Å, 2 Ga at 2.79 Å, 2 In at 2.80 Å and 4 Ba at 3.49 Å", "Ga2": "2 Ag at 2.79 Å, 2 Ga at 2.79 Å, 4 In at 3.24 Å and 4 Ba (2 at 3.70 and 2 at 3.73 Å) [distorted cuboctahedron]"}, "lowest_mixture_of_other_formulas": [{"formula": "BaGa4", "space_group": "I4/mmm", "share_of_atoms": 0.5, "formation_energy_eV_per_atom": -0.509, "structure_is_from": "the Materials Project"}, {"formula": "BaIn2", "space_group": "Imma", "share_of_atoms": 0.3, "formation_energy_eV_per_atom": -0.655, "structure_is_from": "the Materials Project"}, {"formula": "Ag", "share_of_atoms": 0.2}], "energy_above_that_mixture_meV_per_atom": 31}, "notes_on_the_results": {"notes": ["No moments survive from a start with parallel spins."]}, "run_times": {"relaxation_and_ground_state": ["The learned potential PET-MAD, first guess at the structure, which DFT may not use (5 atoms): 14 s on 4 vCPUs (AMD EPYC).", "r²SCAN single point, 4 runs (5 atoms): from 8 s (243 k-points, light settings) to 23 s (864 k-points) on 4 vCPUs (AMD EPYC), summing to 56 s.", "r²SCAN relaxation (5 atoms, 288 k-points, 5 steps): 19 s on 4 vCPUs (AMD EPYC).", "r²SCAN relaxation (5 atoms, 864 k-points, 6 steps): 14 s on 16 vCPUs (AMD EPYC).", "r²SCAN single point with band energies (5 atoms, 432 k-points, bands at 258 k-points): 46 s on 4 vCPUs (AMD EPYC).", "Together these used 13 vCPU-minutes."]}}